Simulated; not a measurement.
{"formula": "Ta2Cr3Mn", "space_group": "R-3m", "property": "magnetic ordering temperature, exchange couplings and magnons", "method": {"name": "r²SCAN linear response, with a classical Monte Carlo", "program": "The DFT code and UppASD 6.0.2"}, "notes": ["The spins are turned slightly, with all the electrons free to relax, and the energy is mapped on E = −Σ J e·e over pairs of unit vectors, so a positive J favours parallel spins.", "The response is on a k-mesh of 500 points, with 132 empty bands and a smearing of 0.1 eV.", "The model leaves out anisotropy, which can hold a collinear order against a small gain.", "The Curie–Weiss temperature is much rougher than an ordering temperature, and can have the wrong sign where couplings compete.", "A coupling's neighbours are the number of such pairs that an atom of its first site has, on average.", "The values leave out spin–orbit coupling.", "The remaining notes are on the crystal's structure and ground state.", "r²SCAN puts the magnetic metals Cr, Fe and Co too low in energy beside many of their compounds, so one that has been made can seem unstable, most of all where that element is among its competing phases.", "r²SCAN can give a metal moments that are too large, or that the real one lacks, and can choose the wrong order."], "caution": "Some of these results are doubtful; see the notes after them.", "structure": {"cell": {"a": 4.815, "c": 12.255}, "sites": [["Ta", "6c", 0, 0, 0.3758], ["Cr", "9d", 0.5, 0, 0.5], ["Mn", "3a", 0, 0, 0]], "relaxed_in": "r²SCAN", "starting_structure": "a calculated one from the Alexandria database"}, "values": {"neel_temperature_K": null, "mean_field_temperature_K": null, "curie_weiss_temperature_K": -160, "model_keeps_the_order": false, "magnon_bandwidth_meV": null, "mean_spins_with_what_they_induce_μB": {"Mn": 2.24}, "chief_couplings": [{"pair": "Mn–Mn", "distance_Å": 4.82, "neighbours": 6, "spins": "67% opposed", "J_meV": -15.9}, {"pair": "Mn–Mn", "distance_Å": 4.94, "neighbours": 2, "spins": "opposed", "J_meV": 11.2}, {"pair": "Mn–Mn", "distance_Å": 4.94, "neighbours": 4, "spins": "parallel", "J_meV": 6.5}, {"pair": "Mn–Mn", "distance_Å": 6.9, "neighbours": 4, "spins": "opposed", "J_meV": -1.5}, {"pair": "Mn–Mn", "distance_Å": 6.9, "neighbours": 2, "spins": "opposed", "J_meV": -0.9}, {"pair": "Mn–Mn", "distance_Å": 8.34, "neighbours": 4, "spins": "opposed", "J_meV": 1.7}, {"pair": "Mn–Mn", "distance_Å": 8.34, "neighbours": 2, "spins": "parallel", "J_meV": -0.5}, {"pair": "Mn–Mn", "distance_Å": 8.41, "neighbours": 4, "spins": "opposed", "J_meV": 0.6}, {"pair": "Mn–Mn", "distance_Å": 8.41, "neighbours": 4, "spins": "parallel", "J_meV": -0.3}, {"pair": "Mn–Mn", "distance_Å": 8.41, "neighbours": 4, "spins": "parallel", "J_meV": 0.2}, {"pair": "Mn–Mn", "distance_Å": 8.63, "neighbours": 2, "spins": "parallel", "J_meV": 1.3}, {"pair": "Mn–Mn", "distance_Å": 8.63, "neighbours": 4, "spins": "opposed", "J_meV": -0.1}]}, "ground_state": {"method": "r²SCAN", "program": "dft", "energy_above_hull_meV_per_atom": 90, "magnetic_order": "antiferromagnetic"}, "notes_on_the_results": {"notes": ["With all its spins parallel, the crystal lies 7.6 meV per spin above this order in r²SCAN, which is far less than in the model. So its spins don't follow the model, and none of these values can be relied on.", "In this calculation it is a metal.", "All of one atom's couplings add up to: Mn +40.2 meV. In such a sum each counts as positive where it favours this order. The model fades them out between 7 and 14 Å, and each sum is of the faded ones, though the chief couplings are given whole. Pairs that the crystal's symmetry relates have different couplings in this order, which no Heisenberg model on a rigid lattice would give. The couplings are therefore averaged, and then add up to: Mn +56.5 meV. In the model, parallel spins lie 49 meV per spin above this order, with the structure held.", "Cooled in UppASD, the model ends in a spiral or canted state, 2.3 meV per spin below this order. That gain is 7.6% of the cooled state's energy. In that state the Mn–Mn pairs at 4.82 Å that are parallel in this order have a mean cosine of −0.81, and the Mn–Mn pairs at 4.82 Å that are opposed in this order have a mean cosine of −0.25. That is for the averaged couplings. With those that were calculated, a small turn lowers this order's energy markedly, so a canted state or another order may lie lower.", "In a classical Monte Carlo (UppASD) the cooled state orders at 98 K, against 235 K in mean field. Since that state isn't the collinear order that was calculated, neither of its temperatures is given as a value. Couplings from small turns may not hold so far from the calculated order, so they suggest only that turning some spins would lower it."]}, "run_times": {"this_property": ["r²SCAN single point (12 atoms, 98 k-points, spin-polarised, light settings): 17 s on 4 vCPUs (AMD EPYC).", "r²SCAN single point with exchange couplings (12 atoms, 500 k-points, spin-polarised): 36 min on 16 vCPUs (AMD EPYC).", "UppASD, classical Heisenberg Monte Carlo temperature scan with the model's ground state (2 spins and 140 couplings per cell, supercells of some thousands of spins): 36 s on 16 vCPUs (AMD EPYC).", "Together these used 9.7 vCPU-hours."]}}